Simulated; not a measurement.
{"step": "Rh(CH2CHCH)* → Rh* + CH2CHCH*", "covered_by": "Al*, 12 in the cell, or 11.9 a nm²", "face": "RhAl(110)", "about": "Part of a network of reactions for the thermal atomic layer deposition of RhAl on itself. The slab was cut from the crystal at rev-vdW-DF2's lattice (a = 2.990 Å), and is 6.4 Å thick, with its lowest 50% of atoms held and Al and Rh outermost. In rev-vdW-DF2 it had the lowest surface energy of 8 endings of 5 low-index faces that aren't polar, each in its smallest cell, at chemical potentials midway between those of the film's equilibria with its two neighbouring solids. In rev-vdW-DF2's tests of this slab with Cl, CO and an adatom, a finer k-mesh than the energies' moved an energy of adsorption by up to 0.04 eV (2.3%), a wider cell (where the site was the same) by 0.009 eV (0.5%), and more held layers by 0.06 eV (3.7%), where the percentages are of those energies' mean size.", "method": "Plane-wave PAW DFT in our DFT code. rev-vdW-DF2 made the structures and vibrations, from starts that learned potentials proposed, and r²SCAN+rVV10, optB88-vdW and RPBE are single points on those structures. optB88-vdW is close kin to rev-vdW-DF2, so their agreement shows little. RPBE has no dispersion, so it binds large fragments too weakly, to the slab and to each other. A star marks what is adsorbed. Energies are electronic, with no zero-point energy unless they say so. PET-MAD ran with D3 dispersion. The slab is Al32Rh32, with its lowest 32 atoms held, in a cell of 1.01 nm² by 25 Å, with a dipole correction. Its k-mesh is 2×2 shifted for structures and 3×3 for energies, which are extrapolated from a Gaussian smearing of 0.2 eV. Each energy had a search for lower electronic states. rev-vdW-DF2's also tested for a magnet, and the other methods have spin only where it found one. In a bond or a structure the slab's atoms are marked (s) and the layer's (l), and z is from the slab's highest atom under the layer alone. Atoms count as bonded within 1.22 times the sum of their covalent radii plus 0.1 Å, and hollows of different stacking aren't told apart. Wavenumbers are with the slab held still, so by the reduced mass the stretch of a bond to one of its atoms is too low, by up to about half where that atom is much the lighter. The layer is held still too, so the stretch of a heavy atom's bond to one of its light atoms can be several times too low. The layer serves as the surface. Its atoms stay near their places in the lowest arrangement found in which all touch the slab, and none of the slab's moves by over about 1.8 Å. Each energy is taken against that layer alone. Whatever the equation names is added to the whole layer. Whether such a layer would form, or last at a process's temperature, isn't tested here. Each reactant and product is at its lowest found, in a cell of its own with the whole layer.", "the_layer_alone_in_rev-vdW-DF2": {"copies_by_their_bonds": {"Al to 2 Al and 2 Rh": 8, "Al to 2 Al": 4}, "contacts_of_bonding_length_between_copies": {"Al–Al": 20}}, "search": "The learned potential PET-MAD began 32 scans, and refined the lowest. DFT tried 3 of its lowest paths, and a lower one may exist. Moves between sites are taken to be faster than the step.", "known_errors": ["Against 15 barriers of small molecules on Ru, Rh, Ir and NiAl, derived from measurements (three are those of functionals that match molecular beams, one of them RPBE), the mean absolute error was 0.41 eV (46% of the mean size) in rev-vdW-DF2, 0.50 (55%) in r²SCAN+rVV10, 0.35 (39%) in optB88-vdW and 0.16 (18%) in RPBE. On average rev-vdW-DF2 put the 7 from the gas 0.56 eV (77%) too low, the 5 splittings on the surface 0.29 eV (31%) too low and the 3 recombinations 0.28 eV (22%) too high. In rev-vdW-DF2, 29 differences between them of over 0.2 eV (0.87 on average) were 58% off, and 86% had the right sign. So rev-vdW-DF2 missed our pass mark (0.2 eV and 25%, with differences under 50% off and 85% right in sign). RPBE met it. Trends between faces are barely tested. No measured case had a halogen, a precursor or a large ligand, or was on Mo or a silicide.", "In all 26 whole reactions that were checked against tabulated enthalpies (of metal halides, carbonyls and RuO₄), all four methods put the way from the gaseous precursor to the film too far uphill, by a mean 1.6 to 1.9 eV a molecule (47% to 57% of the mean size). Their spread doesn't show this error, and how it's shared among the steps is unknown.", "That check is of clean faces. Among spectators only two values were checked, water's binding among O on Ru and CO's barrier to burning among O on Rh (with 0.44 of a layer, against the measured 0.5), and the mean absolute error was 0.18 eV (20% of the mean size) in rev-vdW-DF2, 0.33 (37%) in r²SCAN+rVV10, 0.18 (21%) in optB88-vdW and 0.27 (30%) in RPBE. These are too few for a pass.", "A lower arrangement may exist. A fragment that is no step's reactant has seldom had such a start.", "Of 161 random states and tops on covered faces, a search twice as long from another seed found one lower by over 0.1 eV for 29 (18%), by 1.12 eV at most, and only a higher one for 25. It found one for 1 of the 2 that had none.", "In 14 random cases with no spin in the narrower cells, VASP's r²SCAN+rVV10 gave the saddles' heights over their two ends within 0.008 eV of this program's on average (1.0% of their mean size), and 0.04 eV at worst."], "outcome": "The top is a saddle that was converged on DFT's forces, with a negative curvature along its mode. DFT relaxations from its two sides gave the structures before and after it. Those could stop at 0.05 eV/Å, so either may be a shelf and no true minimum.", "top_above_the_reactants_eV": {"covered": {"rev-vdW-DF2": 0.48, "r²SCAN+rVV10": 0.57, "optB88-vdW": 0.37, "RPBE": 0.34, "range": "0.23 eV, 52% of their mean size (0.20 eV without RPBE)"}, "clean": {"rev-vdW-DF2": 0.94, "r²SCAN+rVV10": 0.96, "optB88-vdW": 0.87, "RPBE": 0.9}}, "top_above_the_products_eV": {"covered": {"rev-vdW-DF2": 0.93, "r²SCAN+rVV10": 1.19, "optB88-vdW": 0.82, "RPBE": 1.03, "range": "0.37 eV, 37% of their mean size (0.37 eV without RPBE)"}, "clean": {"rev-vdW-DF2": 0.25, "r²SCAN+rVV10": 0.3, "optB88-vdW": 0.23, "RPBE": 0.28}}, "reaction_energy_eV": {"covered": {"rev-vdW-DF2": -0.45, "r²SCAN+rVV10": -0.63, "optB88-vdW": -0.44, "RPBE": -0.69, "range": "0.25 eV, 45% of their mean size (0.19 eV without RPBE)", "signs": "agree"}, "clean": {"rev-vdW-DF2": 0.7, "r²SCAN+rVV10": 0.66, "optB88-vdW": 0.64, "RPBE": 0.62}}, "rise_of_the_top_from_the_clean_face_eV": {"rev-vdW-DF2": -2.94, "r²SCAN+rVV10": -3.08, "optB88-vdW": -3.0, "RPBE": -2.97, "range": "0.14 eV, 5% of their mean size (0.14 eV without RPBE)", "signs": "agree"}, "rates": {"about": "By transition-state theory, at kT/h over the highest in free energy of the top and the two sides, with no tunnelling, diffusion or count of equivalent paths. Where two fragments meet, a constant is per site, and is to be multiplied by both coverages. The adsorbate's atoms vibrate harmonically on a rigid slab, with imaginary modes and those under 50 cm⁻¹ raised to that, which understates the entropy of what is loosely bound. They leave out the layer's own vibrations and the entropy of its arrangements.", "°C": [200, 300, 400], "forward": {"rev-vdW-DF2_zero_point_change_to_the_top_eV": -0.01, "rev-vdW-DF2_prefactor_over_the_top_at_300_°C_per_s": "1.0e+13", "log10_rate_constant_per_s": {"rev-vdW-DF2": [7.9, 8.8, 9.5], "r²SCAN+rVV10": [7.0, 8.1, 8.8], "optB88-vdW": [9.1, 9.8, 10.3], "RPBE": [9.4, 10.1, 10.6], "range": [2.4, 2.0, 1.8], "range_without_RPBE": [2.1, 1.7, 1.5]}}, "backward": {"rev-vdW-DF2_zero_point_change_to_the_top_eV": -0.01, "rev-vdW-DF2_prefactor_over_the_top_at_300_°C_per_s": "3.4e+12", "log10_rate_constant_per_s": {"rev-vdW-DF2": [2.6, 4.4, 5.6], "r²SCAN+rVV10": [-0.2, 2.1, 3.6], "optB88-vdW": [3.9, 5.4, 6.5], "RPBE": [1.6, 3.5, 4.9], "range": [4.1, 3.3, 2.9], "range_without_RPBE": [4.1, 3.3, 2.9]}}}, "in_rev-vdW-DF2": {"apart": {"Rh(CH2CHCH)*": "Rh to 7 Al and 2 Rh; C to 2 Al; C to 1 Al", "Rh*": "Rh to 8 Al and 2 Rh", "CH2CHCH*": "C to 2 Al; C to 1 Al (×2)"}, "along_the_path": {"before": {"eV_against_the_top_on_the_structures_mesh": -0.54, "parting_Rh1–C4_Å": 2.22, "bonded": "Rh to 7 Al and 2 Rh; C to 2 Al; C to 1 Al"}, "top": {"eV_against_the_top_on_the_structures_mesh": 0.0, "parting_Rh1–C4_Å": 3.34, "bonded": "Rh to 7 Al and 2 Rh; C to 1 Al (×2)"}, "after": {"eV_against_the_top_on_the_structures_mesh": -0.02, "parting_Rh1–C4_Å": 3.84, "bonded": "Rh to 7 Al and 2 Rh; C to 1 Al (×2)"}}, "at_the_top": {"bonds_to_the_slab_Å": {"Rh1–Al(s)": [2.41, 2.63], "Rh1–Al(l)": [2.47, 2.57, 2.59, 2.62, 2.68], "Rh1–Rh(s)": [2.94, 2.96], "C2–Al(l)": [1.97], "C6–Al(l)": [2.05]}, "own_bonds_Å": {"C2–H3": 1.1, "C2–C4": 1.36, "C4–H5": 1.1, "C4–C6": 1.49, "C6–H7": 1.1, "C6–H8": 1.1}, "bader_charge_e": "not given, as its basins were doubtful", "work_function_eV": {"the_layer_alone": 4.58, "with_it": 4.34}, "wavenumbers_cm-1": "36 102 135 156 160 174 267 391 410 528 646 711 911 943 1016 1060 1171 1293 1373 1467 2897 2971 2991 3009", "structure_Å": "Rh1 0.00 0.00 1.94; C2 -1.41 -2.10 4.52; H3 -0.51 -2.45 5.04; C4 -1.72 -0.78 4.70; H5 -1.05 -0.14 5.28; C6 -2.91 -0.11 4.11; H7 -3.01 0.94 4.42; H8 -3.84 -0.65 4.40; Al(s) 0.68 1.05 -0.12; Al(s) -1.10 -1.43 0.02; Rh(s) 1.51 -1.46 -0.12; Rh(s) -1.94 1.05 -0.03; Al(l) 2.43 -0.46 2.02; Al(l) -2.58 -0.18 2.09; Al(l) 1.56 2.10 2.49; Al(l) -1.08 2.34 2.02; Al(l) 0.49 -2.57 2.02; Al(l) -2.38 -3.33 3.34"}}, "notes": ["Rh(CH2CHCH)* is bound differently on the clean face (Rh to 2 Al and 2 Rh; C to 1 Rh (×3)), so the two faces' values are of unlike states."], "doubts": ["Some of these results are doubtful; see the notes after them."], "notes_on_the_results": {"doubts": ["On a rigid slab the saddle has no imaginary mode, so its lowest one is left out of the rates.", "The top moves an atom of the slab or the layer by 1.15 Å, so it doesn't simply lie on the face as that was cut."]}, "run_times": ["a search for a fragment's layers with the learned potential PET-MAD (84 atoms): 952 s on 16 vCPUs (AMD EPYC).", "anneals by molecular dynamics, and relaxations with a learned potential, and not DFT (76 atoms): 121 s on one shared H100.", "relaxations with a learned potential, and not DFT (76 atoms): 1 s on one shared H100.", "rev-vdW-DF2 relaxation of a slab in our DFT code, 5 runs (76 atoms): 30 to 59 s each on 16 vCPUs (AMD EPYC).", "rev-vdW-DF2 single point on a slab in our DFT code, with a search for lower electronic states, 4 runs (76 to 84 atoms): 47 to 539 s each on 16 vCPUs (AMD EPYC, Intel Xeon).", "a search for a fragment's poses with the learned potential PET-MAD (84 atoms): 553 s on 16 vCPUs (AMD EPYC).", "a search for a step's saddles with the learned potential PET-MAD (84 atoms): 767 s on 16 vCPUs (AMD EPYC).", "rev-vdW-DF2 search for a saddle and its ends in our DFT code, with the learned potential PET-MAD choosing the steps (84 atoms): 871 s on 16 vCPUs (Intel Xeon).", "r²SCAN+rVV10 single point on a slab in our DFT code, with a search for lower electronic states, 2 runs (76 to 84 atoms): 78 to 81 s each on 16 vCPUs (AMD EPYC).", "optB88-vdW single point on a slab in our DFT code, with a search for lower electronic states, 2 runs (76 to 84 atoms): 60 to 124 s each on 16 vCPUs (AMD EPYC, Intel Xeon).", "RPBE single point on a slab in our DFT code, with a search for lower electronic states, 2 runs (76 to 84 atoms): 22 to 36 s each on 16 vCPUs (AMD EPYC).", "rev-vdW-DF2 force constants of an adsorbate by finite differences in our DFT code, 2 runs (84 atoms): 264 to 304 s each on 16 vCPUs (AMD EPYC)."]}